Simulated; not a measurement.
{"formula": "Zn2P2S6", "space_group": "R-3", "property": "band gap", "method": {"name": "HSE06, without phonons or spin–orbit coupling, but for the values that name the coupling", "program": "dft", "known_error": "In our tests on 150 semiconductors to which it gave 1 to 4 eV, HSE06 missed the measured gap by 0.3 eV on average, and was up to about 1 eV too narrow in ionic ones."}, "notes": ["HSE06's band edges were sought on its k-mesh, at points where the ground state's bands lie at or near their edges, and where its own levels pointed to a narrower gap. So a place that symmetry doesn't fix is usually taken from those bands, and is only rough.", "Coordinates of k are in the reciprocal axes of the conventional cell."], "structure": {"cell": {"a": 5.946, "c": 19.301}, "sites": [["Zn", "6c", 0, 0, 0.167], ["P", "6c", 0, 0, 0.4431], ["S", "18f", 0.0009, 0.3315, 0.5827]], "relaxed_in": "r²SCAN+rVV10", "starting_structure": "a calculated one from the Open Quantum Materials Database"}, "values": {"band_gap_eV": 3.23, "gap_type": "indirect", "valence_top_at": "near k = (0.68, −0.34, 0.28)", "conduction_bottom_at": "Γ", "least_direct_gap_eV": 3.6, "least_direct_gap_at": "near k = (0.36, 0.29, 0.02)", "band_gap_with_spin_orbit_eV": 3.23}, "measured": ["Measured on ZnPS3 (C2/m): band gap 3.3 eV (optical absorption).", "Measured on ZnPS3 (C2/m): band gap 3.5 eV.", "Measured on ZnPS3 (C2/m): band gap 3.4 eV."], "ground_state": {"method": "r²SCAN+rVV10", "program": "dft", "energy_above_hull_meV_per_atom": 0, "band_gap_eV": 2.54, "magnetic_order": "none"}, "notes_on_the_results": {"notes": ["Spin–orbit coupling doesn't change the gap in r²SCAN on this structure, and so is taken not to change HSE06's."]}, "run_times": {"this_property": ["HSE06 single point with band energies (10 atoms, 4×4×4 k-mesh, bands at 4 k-points): 17 s on 16 vCPUs (AMD EPYC).", "r²SCAN single point, 2 runs (10 atoms): 6 s (4×4×4 k-mesh) and 9 s (200 k-points) on 4 vCPUs (AMD EPYC).", "r²SCAN single point with band energies, 3 runs (10 atoms, 4×4×4 k-mesh): from 7 s (bands at 30 k-points) to 12 s (bands at 64 k-points) on 4 vCPUs (AMD EPYC), summing to 28 s.", "r²SCAN+SOC single point with band energies (10 atoms, 4×4×4 k-mesh, with a search for the band edges over many further k-points): 6 s on 16 vCPUs (AMD EPYC).", "Together these used 9.0 vCPU-minutes.", "Of these, the runs added for a study of the band edges with spin–orbit coupling (methods run: r²SCAN, r²SCAN+SOC) used 4.5 vCPU-minutes.", "A calculation may also rest on runs that weren't added for it."]}}